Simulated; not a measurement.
{"formula": "Ti3Co4Ge2Si2", "space_group": "Immm", "property": "orbital make-up of the electronic states", "method": {"name": "r²SCAN, with Löwdin's projections of the states", "program": "our DFT code", "known_error": "In our tests on 61 crystals, our DFT code and VASP agreed within 0.05 eV on a centre and 1 point on a share nine times in ten, but another choice of orbitals often changes a share by 10 to 60% of itself, and typically moves a centre by 0.1 eV, or by 0.3 for an early metal's d and 0.7 for a metal's p."}, "notes": ["Our DFT code projects the states on free atoms' orbitals, made orthogonal by Löwdin's method, and our own script averages over energy, so counts and shares are approximate.", "A shell's centre is the mean energy of the middle 80% of its filled states, over all its element's atoms, and its marks are the means around their 10% and 90% points. Its count includes its share of the bonds, so a formally empty shell has one too.", "Energies are from the Fermi level, and states are counted down to −12 eV, or −17 for Ti 3d, Ge 4s, Ge 4p and Si 3p. A shell may have gaps between its marks, so its centre is a mean and needn't be a level. Weight in a distant band can pull a mark far out, and the centre too.", "Densities of states are of both spins, and are converged to about 5%, except beside narrow peaks and in dips. Those at the Fermi level are averaged over about 0.1 eV, so beside a steep edge they take in its tail.", "The rest of the states lies in shells that aren't named, such as most elements' outer s, or in no orbital, as between the atoms. Most metals' empty p shells aren't projected on, so their neighbours' counts and shares take in part of that weight.", "The remaining notes are on the crystal's structure and ground state.", "r²SCAN puts the magnetic metals Cr, Fe and Co too low in energy beside many of their compounds, so one that has been made can seem unstable, most of all where that element is among its competing phases.", "r²SCAN can give a metal moments that are too large, or that the real one lacks, and can choose the wrong order."], "caution": "The crystal's structure or ground state is in some doubt; see the notes after the results.", "structure": {"cell": {"a": 3.67, "b": 6.36, "c": 12.332}, "sites": [["Ti", "2a", 0, 0, 0], ["Ti", "4j", 0.5, 0, 0.3712], ["Co", "8l", 0, 0.3016, 0.3207], ["Ge", "4h", 0, 0.2008, 0.5], ["Si", "4i", 0, 0, 0.2175]], "relaxed_in": "r²SCAN", "starting_structure": "a guess, made by putting other elements into a known structure and scaling its cell"}, "values": {"filled_shells": {"Ti 3d": {"electrons_per_atom": 2.9, "centre_eV": -2.12, "lower_mark_eV": -5.7, "upper_mark_eV": -0.4}, "Co 3d": {"electrons_per_atom": 8.0, "centre_eV": -2.13, "lower_mark_eV": -4.1, "upper_mark_eV": -0.7}, "Ge 4s": {"electrons_per_atom": 1.4, "centre_eV": -9.42, "lower_mark_eV": -11.4, "upper_mark_eV": -5.5}, "Ge 4p": {"electrons_per_atom": 3.2, "centre_eV": -3.59, "lower_mark_eV": -6.7, "upper_mark_eV": -1.3}, "Si 3p": {"electrons_per_atom": 3.1, "centre_eV": -4.08, "lower_mark_eV": -6.1, "upper_mark_eV": -1.4}}, "states_at_the_fermi_level_per_eV_per_atom": 0.45, "mean_states_per_eV_per_atom_in_ranges_from_the_fermi_level": {"−1.5 to 0 eV": 0.99, "−0.3 to 0 eV": 0.52, "0 to 0.3 eV": 0.55, "0 to 1.5 eV": 0.75}, "shares_at_the_fermi_level_percent": {"Co 3d": 47, "Ti 3d": 37, "Si 3p": 6, "Ge 4p": 5, "the rest": 5}, "states_at_the_fermi_level_per_eV_per_atom_of_its_element": {"Ti 3d": 0.61, "Co 3d": 0.58, "Ge 4s": 0.006, "Ge 4p": 0.12, "Si 3p": 0.14}}, "ground_state": {"method": "r²SCAN", "program": "our DFT code", "energy_above_hull_meV_per_atom": 17, "magnetic_order": "antiferromagnetic", "kind_of_order_is_decided_in_this_method": false}, "notes_on_the_results": {"notes": ["Within 1.5 eV of the Fermi level the density of states, per eV and atom and averaged over about 0.1 eV, is highest (1.45) at −1.15 eV. Within 1.5 eV of the Fermi level it is lowest (0.42) at +0.45 eV.", "The remaining notes are on the crystal's structure and ground state.", "The magnetic order is undecided, since the lowest states are too close to rank with confidence."]}, "run_times": {"this_property": ["Our DFT code, r²SCAN single point with density of states (44 atoms, 300 k-points, 1,083-point k-mesh for the density of states, spin-polarised): 28 min on 16 vCPUs (AMD EPYC)."]}}